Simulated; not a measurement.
{"formula": "CsKGa2Br8", "space_group": "R-3", "property": "spin–orbit splittings at the band edges", "method": {"name": "r²SCAN with spin–orbit coupling", "program": "dft", "known_error": "In our tests on 11 semiconductors with no atom heavier than tellurium, r²SCAN's split-off energies were typically 5% under the measured ones (in Carrier and Wei, arXiv:cond-mat/0403409), while its gaps are usually too narrow, and its spin splittings have had only one test against measurement (Sakano et al., arXiv:1205.3005)."}, "notes": ["The bands, and so the gap, were made self-consistent with spin–orbit coupling, with no atom moved.", "The crystal has an inversion, which with time reversal keeps every level twofold, so no band's spins are split.", "The remaining notes are on the crystal's structure and ground state.", "The gap of a halide in r²SCAN+rVV10 is typically 25 to 35% too narrow, by our tests."], "structure": {"cell": {"a": 6.998, "c": 29.658}, "sites": [["Cs", "3a", 0, 0, 0], ["K", "3b", 0, 0, 0.5], ["Ga", "6c", 0, 0, 0.2562], ["Br", "6c", 0, 0, 0.3349], ["Br", "18f", -0.0048, 0.3809, 0.4368]], "relaxed_in": "r²SCAN+rVV10", "starting_structure": "a calculated one from the Alexandria database"}, "values": {"r²SCAN_gap_without_the_coupling_eV": 4.24, "r²SCAN_gap_with_the_coupling_eV": 4.1, "valence_top_at": "Γ", "conduction_bottom_at": "Γ", "valence_spin_splitting_meV": 0, "valence_spin_splitting_coefficient_α_eV_Å": 0, "conduction_spin_splitting_meV": 0, "conduction_spin_splitting_coefficient_α_eV_Å": 0}, "ground_state": {"method": "r²SCAN+rVV10", "program": "dft", "energy_above_hull_meV_per_atom": 6, "magnetic_order": "none"}, "notes_on_the_results": {"notes": ["Without the coupling, neither edge is a threefold level that lies clear of the other bands, so no split-off energy is given."]}, "run_times": {"this_property": ["r²SCAN single point, 2 runs (12 atoms): 5 s (25 k-points) and 8 s (81 k-points) on 4 vCPUs (AMD EPYC).", "r²SCAN single point with band energies (12 atoms, 25 k-points, bands at 50 k-points): 9 s on 16 vCPUs (AMD EPYC).", "r²SCAN single point with band energies (12 atoms, 25 k-points, bands at 3 k-points): 4 s on 4 vCPUs (AMD EPYC).", "r²SCAN+SOC single point with band energies (12 atoms, 25 k-points, with a search for the band edges over many further k-points): 11 s on 16 vCPUs (AMD EPYC).", "Together these used 6.5 vCPU-minutes."]}}